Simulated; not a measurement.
{"title": "The residual resistivity of Co2Si (space group Pnma) with vacancies on sites of Co, 12.0 for each 100 of all its sites, which is 18% of its Co sites", "composition, at.%": {"Co": 62.1, "Si": 37.9}, "the perfect crystal": "Co2Si (space group Pnma), Pnma (62)", "series": ["The residual resistivity of Co2Si (space group Pnma) with vacancies on sites of Co", "The residual resistivity of Co2Si (space group Pnma) with defects, about 12 for each 100 of all the crystal's sites", "The residual resistivity of silicides with vacancies on sites of the other element, about 12 for each 100 of all the crystal's sites"], "method": "The Kubo–Greenwood formula, summed by our own script on the levels and velocities of plane-wave PAW DFT in VASP 6.6.1, in PBEsol, r²SCAN and LDA, all on structures that PBEsol relaxed at 400 eV on 2×2×2 k-points. Each method has one self-consistent run on each cell, on 8 other inequivalent k-points, at 400 eV, with a Gaussian smearing of 0.1 eV and the PBE PAW datasets Si and Co. The moments are collinear and began parallel, but were free to turn over, and no other magnetic order was tried. Each spin's resistivity is fitted alone, and the two are combined in parallel, as if no spin flipped. PBEsol comes first, since r²SCAN tends to overestimate metals' moments. Since weak moments are easily lost, each run's charge first settled without spin, and moments of 0.8 μB on each Co then had 20 steps of plain mixing, before Pulay's. The atoms' relaxation lacked that care, and may have had smaller moments or none. A periodic cell conducts perfectly by itself, so each one's conductivity, as a mean over directions, was summed with an added scattering rate η of 0.1 to 0.5 eV (a Lorentzian's half width), and fitted to 1/(ρ + aη) + cη. The result is the cells' mean ρ, and the extrapolation is our own. The atoms are at rest, so it leaves out phonons, as well as grain boundaries, surfaces, spin–orbit coupling and localisation beyond the cell.", "structures found by": "Three supercells of different shapes each had 128 Co and 64 Si sites. In each, 23 random Co atoms were taken out. Each cell was shaken and relaxed on the learned potential PET-MAD, and PBEsol then relaxed its atoms and its cell. The disorder is frozen in, and wasn't annealed. We didn't calculate whether the crystal would hold so much, or would hold it in this form, so a real film may instead have other defects, clusters or a second phase.", "our tests": "We compared about 680 of our results with about 3 defects for each 100 sites, in PBEsol, with the dilute limit by another method and program, which they needn't match exactly. In hosts with ample carriers, about 530 defects with no spin gave a median of 0.99 times that limit, with four fifths between 0.78 and 1.22 times, and all between 0.3 and 2.5. Another 70 weak scatterers, whose limit is under 5 µΩ·cm, gave 0.8 to 2.3 times, and 34 that were run with spin 0.2 to 1.9. In semimetals and other hosts with few carriers, 46 gave 0.1 to 3.3 times. That leaves out the cases that we call unresolved and ten whose guests lay in another place, and no larger amount was compared. The functionals share these errors, so their spread is no bound on them.", "lab check": "This method narrowly passed its lab check on crystals. r²SCAN (or PBEsol, for three with moments) was off by a factor of 1.32 on average, where our limit for passing is 1.35, against the measured residual resistivities of 21 crystals with 2 to 26% of vacancies or solutes. It gave 0.6 to 1.3 times the measured value, but 3.5 times for one nitride whose perfect crystal is unstable. It put in the right order all ten pairs that differ only in amount, and whose measured values differ by over 20%. None had interstitials or exchanged atoms, and none was of NiAl, TiN, Ru, Mo, Rh or Ir.", "doubts": ["Its moments began parallel, and its electrons' spins never flip. Unaligned moments or spin–orbit coupling could raise the value. r²SCAN tends to overestimate metals' moments.", "Some of these results are doubtful; see the notes after them."], "results": {"PBEsol": {"the residual resistivity, in µΩ·cm": 181, "the same from each cell alone, µΩ·cm": [182, 187, 175], "the same from η of 0.2 to 0.6 eV, µΩ·cm": 179, "the same for each spin alone, along the starting moments and against them, as a mean over the cells with spin, µΩ·cm": [340, 390], "the same for the perfect crystal, which should give zero, µΩ·cm": 43.2, "the perfect crystal's for each spin alone, µΩ·cm": [68.6, 117.4], "the perfect crystal's states there": 0.84}, "r²SCAN": {"the residual resistivity, in µΩ·cm": 176, "the same from each cell alone, µΩ·cm": [184, 164, 181], "the same from η of 0.2 to 0.6 eV, µΩ·cm": 177, "the same for each spin alone, along the starting moments and against them, as a mean over the cells with spin, µΩ·cm": [260, 560], "the same for the perfect crystal, which should give zero, µΩ·cm": 21.9, "the perfect crystal's for each spin alone, µΩ·cm": [43.2, 50.6], "the perfect crystal's states there": 0.52}, "LDA": {"the residual resistivity, in µΩ·cm": 174, "the same from each cell alone, µΩ·cm": [172, 180, 169], "the same from η of 0.2 to 0.6 eV, µΩ·cm": 173, "the same for each spin alone, along the starting moments and against them, as a mean over the cells with spin, µΩ·cm": [340, 350], "the same for the perfect crystal, which should give zero, µΩ·cm": 52.5, "the perfect crystal's for each spin alone, µΩ·cm": [87.0, 132.3], "the perfect crystal's states there": 0.99}}, "the methods' range, as % of their mean": 4, "the resistivity over the number of defects for each 100 of all the sites, µΩ·cm": {"PBEsol": 15, "r²SCAN": 15, "LDA": 15}, "the relaxed cells, in PBEsol": {"density, g/cm³": 7.12, "the perfect crystal's density, g/cm³": 7.9, "swelling over the perfect crystal with as many sites, % by volume (unsure by 0.5 points or more)": -5.1, "the largest principal strain of any cell against the perfect crystal, at equal volumes, % (unsure by up to 2 points)": 3.4, "shortest and typical distance from an atom of the first element to the nearest of the second, Å": {"Si–Si": [2.55, 2.9], "Si–Co": [2.16, 2.24], "Co–Co": [2.33, 2.42]}}, "the first cell": {"vectors, Å": [[-9.53, -3.718, -6.584], [-9.545, 3.669, 6.631], [0.045, 11.062, -6.597]]}, "notes_on_the_results": {"doubts": ["The perfect crystal should give zero, but gives 43 µΩ·cm in PBEsol, 22 µΩ·cm in r²SCAN and 52 µΩ·cm in LDA, as the fit can take low transitions between a crystal's own bands for scattering. But these cells' spectrum in PBEsol is flat on average up to 0.3 eV, and each method's value is within 10% of what its lowest 0.05 eV gives with no fit, so the fit probably doesn't err so here.", "The perfect crystal has few or slow carriers, which so few k-points sample poorly, so with few or weak defects the value may be off severalfold.", "Any ferromagnetism of this crystal is weak, depends on the functional, and may not be the real crystal's.", "A cell changed its shape by 3%, which a film's surroundings might not allow."]}, "run_times": ["relaxations with the learned potential PET-MAD, and not DFT, 4 runs (169 to 192 atoms): 26 to 66 s each on 4 vCPUs (Intel Xeon).", "PBEsol test for moments, in VASP, 4 runs (169 to 192 atoms): 1,134 to 2,122 s each on 32 vCPUs (AMD EPYC).", "PBEsol relaxation, in VASP, 4 runs (169 to 192 atoms): 2,010 to 8,590 s each on 32 vCPUs (AMD EPYC, Intel Xeon).", "r²SCAN single point with optical matrix elements, in VASP, 6 runs (169 to 192 atoms): 5,843 to 14,153 s each on 32 vCPUs (AMD EPYC, Intel Xeon).", "PBEsol single point with optical matrix elements, in VASP, 6 runs (169 to 192 atoms): 3,817 to 6,028 s each on 32 vCPUs (AMD EPYC, Intel Xeon).", "LDA single point with optical matrix elements, in VASP, 6 runs (169 to 192 atoms): 4,094 to 7,324 s each on 32 vCPUs (AMD EPYC, Intel Xeon)."]}